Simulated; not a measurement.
{"material": "amorphous ZnSnO₃", "defect": "O vacancy", "method": "These results are calculated by density functional theory, in the hybrid HSE06 unless a key names another functional. The film is modelled by 6 periodic cells, with no surface, which were chosen from 8 for a low energy and a wide gap. First the learned potential PET-MAD-S 1.6 quenched them from the melt at about 60 K/ps, with springs to keep hot anions from pairing. r²SCAN then aged each by keeping whichever of over 100 local disturbances lowered it, and r²SCAN+rVV10 relaxed it to zero stress. Plain r²SCAN then relaxed its atoms once more. Each site is a random O atom of a cell. The film only relaxes about the defect, and isn't melted or annealed with it. The search can move the defect by a bond or more, and to another place at each charge. Our plane-wave PAW DFT code relaxed each charge at fixed volume and spin, first in r²SCAN (500 eV) from distorted starts and from the neighbouring charges' structures, and then in HSE06 (450 eV) from the best of those, at the k-point (¼, ¼, ¼), with Γ too for the band edges. Spin–orbit coupling and zero-point motion are left out. Charged cells have Kumagai and Oba's correction, and vertical levels that of Gake et al., both in our own code, with the film's dielectric constants from perturbation theory in r²SCAN, at Γ in one to three of its cells. A carrier that is trapped away from the defect gets a point charge of its own, even in a neutral cell. Where such a neutral has one pair and no spin, the defect's point charge is shifted by the dipole of the ions' moves. With a distant carrier the correction is rough, and can be off by more than the error stated below.", "known_error": "In our tests, mostly on vacancies, H and main-group guests in oxides and nitrides, a site's thermodynamic level in HSE06 moved by 0.05 eV in VASP at the same structures (root mean square), by 0.2 in a cell four times as large, and by 0.2 with 60% more starts, which moved a mean of six sites by 0.1. Most hardly moved, and a few by 1 eV or more. Those starts moved HSE06's vertical levels by 0.4 eV, and formation energies in both HSE06 and r²SCAN by 0.2, apart from two sites in Si₃N₄. Where we compared them, HSE06's gaps of such cells lay from about 1.5 eV under measured ones (SiO₂ and AlN) to about 1 over (Nb₂O₅), so whether a level near an edge is in a real film's gap isn't settled.", "check_against_measurements": "In HSE06, eleven vertical levels in amorphous oxides were 0.9 eV from measured absorption, photoemission and detrapping energies (root mean square), which misses our bar of 0.6, though an absorption also has the attraction that these leave out. The error in a change was 1.2 eV, against 2.1 for predicting none. HSE06's thermodynamic levels in two silicate glasses failed against redox potentials in melts: under 80% of pairs were in order, and changes were worse than predicting none. A melt compensates each charge and these cells don't, and the errors follow the defect's charge, by about 1 eV for each unit.", "definitions": "A level is the Fermi level at which two relaxed charges are equal in energy, whatever barrier lies between them. A vertical level keeps the atoms of its first charge, and has no attraction between electron and hole. Each method's edges are its own highest filled and lowest empty levels of the same cell with nothing added. They can be tail states, and they and the film's own traps can lie on the miscoordinated atoms that a fast quench leaves. U is the level at which a charge gains an electron less that at which it loses one. It is given only at sites where every carrier is on or beside the defect, so its mean needn't be the difference of the mean levels. A carrier counts as spread if under about half of it lies in a sphere of 15 atoms' volume. So small a cell can't hold a shallow, hydrogen-like state. A state with no unpaired electron is spin-restricted. Some vertical levels' final states were also tried with two unpaired electrons, of parallel or opposed spins, and the lowest that is on or beside the defect counts. Each method has its own state of each charge, which is the lowest that it found before any correction, except that one with a spread carrier has to be 0.7 eV lower to count, and one with a carrier trapped elsewhere 0.5 eV. Charges that weren't tried can be lower, as the film itself can trap further carriers. A bond is any contact within 0.45 Å of the covalent radii's sum that no third atom bridges at over 80°. But two cations, or two anions, that have two N or O neighbours in common count as bonded only if they share a filled orbital near the gap. Formation energies have the Fermi level at the method's own valence edge, and exchange atoms with O₂ molecules. They leave out what the glass itself gained, where undoing the defect shows a gain. That as first relaxed is of the vacancy where it was made, with no search.", "charges_tried": ["+2", "+1", "0", "−1", "−2"], "sites": 6, "levels": [{"charges": "+2/+1", "above_valence_edge_in_hse06_ev": {"mean": 2.57, "standard_deviation": 0.16, "sites": 4}, "below_conduction_edge_in_hse06_ev": {"mean": -0.05, "standard_deviation": 0.13, "sites": 4}, "above_valence_edge_by_site_in_hse06_ev": [2.54, null, 2.65, 2.36, null, 2.72], "above_valence_edge_in_r2scan_ev": {"mean": 1.54, "standard_deviation": 0.16, "sites": 4}, "notes_on_hse06": ["At 3 of the 6 sites it lies above the conduction edge, so charge +1 is at best metastable.", "At 2 of the 6 sites there is no value, as a carrier is spread over the cell at charge +1."]}, {"charges": "+1/0", "above_valence_edge_in_hse06_ev": {"mean": 2.04, "standard_deviation": 0.15, "sites": 4}, "below_conduction_edge_in_hse06_ev": {"mean": 0.48, "standard_deviation": 0.06, "sites": 4}, "above_valence_edge_by_site_in_hse06_ev": [1.84, null, 2.08, 2.04, null, 2.21], "above_valence_edge_in_r2scan_ev": {"mean": 1.13, "standard_deviation": 0.14, "sites": 4}, "notes_on_hse06": ["At 2 of the 6 sites there is no value, as a carrier is spread over the cell at charge +1."]}, {"charges": "0/−1", "above_valence_edge_in_hse06_ev": {"mean": 3.67, "sites": 1}, "below_conduction_edge_in_hse06_ev": {"mean": -1.01, "sites": 1}, "above_valence_edge_by_site_in_hse06_ev": [null, null, null, null, null, 3.67], "above_valence_edge_in_r2scan_ev": {"mean": 2.59, "sites": 1}, "notes_on_hse06": ["At 5 of the 6 sites there is no value, as a carrier is spread over the cell at charge −1.", "At 1 of the 6 sites it lies above the conduction edge, so charge −1 is at best metastable."]}, {"charges": "−1/−2", "above_valence_edge_in_hse06_ev": {"mean": 2.87, "sites": 1}, "below_conduction_edge_in_hse06_ev": {"mean": -0.2, "sites": 1}, "above_valence_edge_by_site_in_hse06_ev": [null, null, null, null, null, 2.87], "above_valence_edge_in_r2scan_ev": {"mean": 1.91, "sites": 1}, "notes_on_hse06": ["At 3 of the 6 sites there is no value, as a carrier is spread over the cell at charge −1 and −2.", "At 2 of the 6 sites there is no value, as a carrier is spread over the cell at charge −1.", "At 1 of the 6 sites it lies above the conduction edge, so charge −2 is at best metastable."]}, {"charges": "+2/0", "above_valence_edge_in_hse06_ev": {"mean": 2.47, "standard_deviation": 0.31, "sites": 6}, "below_conduction_edge_in_hse06_ev": {"mean": 0.04, "standard_deviation": 0.3, "sites": 6}, "above_valence_edge_by_site_in_hse06_ev": [2.19, 3.01, 2.36, 2.2, 2.58, 2.46], "above_valence_edge_in_r2scan_ev": {"mean": 1.5, "standard_deviation": 0.31, "sites": 6}, "notes_on_hse06": ["At 2 of the 6 sites it lies above the conduction edge, so charge 0 is at best metastable."]}, {"charges": "0/−2", "above_valence_edge_in_hse06_ev": {"mean": 3.37, "standard_deviation": 0.18, "sites": 3}, "below_conduction_edge_in_hse06_ev": {"mean": -0.85, "standard_deviation": 0.29, "sites": 3}, "above_valence_edge_by_site_in_hse06_ev": [3.58, null, null, 3.28, null, 3.27], "above_valence_edge_where_all_carriers_are_on_or_beside_the_defect_in_hse06_ev": {"mean": 3.42, "standard_deviation": 0.22, "sites": 2}, "above_valence_edge_in_r2scan_ev": {"mean": 2.39, "standard_deviation": 0.19, "sites": 2}, "notes_on_hse06": ["At 3 of the 6 sites it lies above the conduction edge, so charge −2 is at best metastable.", "At 3 of the 6 sites there is no value, as a carrier is spread over the cell at charge −2.", "At 1 of the 6 sites a carrier lies mainly on the film's atoms beyond the defect's first neighbours at charge −2, in a trap that the film has anyway or that the defect made, or the defect has moved."]}], "vertical_levels": [{"from_charge": "+1", "to_charge": "+2", "above_valence_edge_in_hse06_ev": {"mean": 1.06, "standard_deviation": 0.2, "sites": 4}, "below_conduction_edge_in_hse06_ev": {"mean": 1.46, "standard_deviation": 0.22, "sites": 4}, "above_valence_edge_by_site_in_hse06_ev": [1.07, null, 1.28, 0.79, null, 1.09], "notes_on_hse06": ["At 2 of the 6 sites there is no value, as a carrier lay away from the defect, the orbital nearest the gap wasn't the defect's, the changed state wasn't found on it, or a calculation failed. Any mean leaves such sites out."]}, {"from_charge": "+1", "to_charge": "0", "above_valence_edge_in_hse06_ev": {"mean": 2.96, "standard_deviation": 0.17, "sites": 3}, "below_conduction_edge_in_hse06_ev": {"mean": -0.4, "standard_deviation": 0.13, "sites": 3}, "above_valence_edge_by_site_in_hse06_ev": [null, null, 3.03, 2.76, null, 3.08], "notes_on_hse06": ["At 3 of the 6 sites there is no value, as a carrier lay away from the defect, the orbital nearest the gap wasn't the defect's, the changed state wasn't found on it, or a calculation failed. Any mean leaves such sites out.", "At 3 of the 6 sites it lies within the conduction band."]}, {"from_charge": "0", "to_charge": "+1", "above_valence_edge_in_hse06_ev": {"mean": 0.61, "standard_deviation": 0.39, "sites": 6}, "below_conduction_edge_in_hse06_ev": {"mean": 1.9, "standard_deviation": 0.45, "sites": 6}, "above_valence_edge_by_site_in_hse06_ev": [0.58, 0.47, 0.83, 1.16, 0.63, -0.03], "notes_on_hse06": ["At 1 of the 6 sites it lies within the valence band."]}, {"from_charge": "−1", "to_charge": "0", "above_valence_edge_in_hse06_ev": {"mean": 2.26, "sites": 1}, "below_conduction_edge_in_hse06_ev": {"mean": 0.4, "sites": 1}, "above_valence_edge_by_site_in_hse06_ev": [null, null, null, null, null, 2.26], "notes_on_hse06": ["At 5 of the 6 sites there is no value, as a carrier lay away from the defect, the orbital nearest the gap wasn't the defect's, the changed state wasn't found on it, or a calculation failed. Any mean leaves such sites out."]}, {"from_charge": "−1", "to_charge": "−2", "above_valence_edge_in_hse06_ev": {"mean": 3.74, "sites": 1}, "below_conduction_edge_in_hse06_ev": {"mean": -1.08, "sites": 1}, "above_valence_edge_by_site_in_hse06_ev": [null, null, null, null, null, 3.74], "notes_on_hse06": ["At 5 of the 6 sites there is no value, as a carrier lay away from the defect, the orbital nearest the gap wasn't the defect's, the changed state wasn't found on it, or a calculation failed. Any mean leaves such sites out.", "At 1 of the 6 sites it lies within the conduction band."]}, {"from_charge": "−2", "to_charge": "−1", "above_valence_edge_in_hse06_ev": {"mean": 1.96, "standard_deviation": 0.17, "sites": 2}, "below_conduction_edge_in_hse06_ev": {"mean": 0.57, "standard_deviation": 0.36, "sites": 2}, "above_valence_edge_by_site_in_hse06_ev": [2.09, null, null, null, null, 1.84], "notes_on_hse06": ["At 4 of the 6 sites there is no value, as a carrier lay away from the defect, the orbital nearest the gap wasn't the defect's, the changed state wasn't found on it, or a calculation failed. Any mean leaves such sites out."]}], "u_by_charge_in_hse06_ev": {"+1": {"mean": -0.53, "standard_deviation": 0.16, "sites": 4}, "0": {"mean": 1.46, "sites": 1}, "−1": {"mean": -0.81, "sites": 1}}, "neutral_formation_energy_as_first_relaxed_in_hse06_ev": {"mean": 3.1, "standard_deviation": 0.47, "sites": 6}, "neutral_formation_energy_as_first_relaxed_in_r2scan_ev": {"mean": 3.31, "standard_deviation": 0.47, "sites": 6}, "states_in_hse06": [{"charge": "+2", "sites_where_it_is_the_lowest_of_the_charges_tried_somewhere_in_the_gap": 6, "sites_by_unpaired_electrons": {"0": 6}, "formation_energy_in_hse06_ev": {"mean": -2.02, "standard_deviation": 0.6, "sites": 6}, "formation_energy_in_r2scan_ev": {"mean": 0.11, "standard_deviation": 0.6, "sites": 6}}, {"charge": "+1", "sites_by_where_its_carriers_lie": {"on or beside the defect": 4, "some spread over the cell": 2}, "sites_where_it_is_the_lowest_of_the_charges_tried_somewhere_in_the_gap": 0, "sites_by_unpaired_electrons": {"1": 4}, "sites_by_element_with_most_spin": {"Sn": 4}, "formation_energy_in_hse06_ev": {"mean": 0.73, "standard_deviation": 0.27, "sites": 4}, "formation_energy_in_r2scan_ev": {"mean": 1.85, "standard_deviation": 0.29, "sites": 4}}, {"charge": "0", "sites_by_where_its_carriers_lie": {"on or beside the defect": 6}, "sites_where_it_is_the_lowest_of_the_charges_tried_somewhere_in_the_gap": 4, "sites_by_unpaired_electrons": {"0": 6}, "formation_energy_in_hse06_ev": {"mean": 2.92, "standard_deviation": 0.38, "sites": 6}, "formation_energy_in_r2scan_ev": {"mean": 3.12, "standard_deviation": 0.38, "sites": 6}}, {"charge": "−1", "sites_by_where_its_carriers_lie": {"some spread over the cell": 5, "on or beside the defect": 1}, "sites_where_it_is_the_lowest_of_the_charges_tried_somewhere_in_the_gap": 0, "sites_by_unpaired_electrons": {"1": 1}, "sites_by_element_with_most_spin": {"Sn": 1}, "formation_energy_in_hse06_ev": {"mean": 6.83, "sites": 1}, "formation_energy_in_r2scan_ev": {"mean": 5.99, "sites": 1}}, {"charge": "−2", "sites_by_where_its_carriers_lie": {"some spread over the cell": 3, "on or beside the defect": 2, "some trapped elsewhere in the film": 1}, "sites_where_it_is_the_lowest_of_the_charges_tried_somewhere_in_the_gap": 0, "sites_by_unpaired_electrons": {"0": 3}, "formation_energy_in_hse06_ev": {"mean": 9.63, "standard_deviation": 0.22, "sites": 3}, "formation_energy_in_r2scan_ev": {"mean": 8.02, "standard_deviation": 0.18, "sites": 2}}], "film": {"cells": 6, "atoms_in_a_cell": {"O": 63, "Sn": 21, "Zn": 21}, "atoms_of_all_its_cells_by_number_of_bonds_in_r2scan": {"O": {"2": 3, "3": 251, "4": 124}, "Sn": {"4": 1, "5": 35, "6": 90}, "Zn": {"3": 5, "4": 87, "5": 31, "6": 3}}, "density_in_r2scan_rvv10_g_per_cm3": 6.31, "static_dielectric_constant_in_r2scan": 15.21, "electronic_dielectric_constant_in_r2scan": 4.31, "gap_in_hse06_ev": 2.5, "gap_in_r2scan_ev": 1.29, "cells_found_to_trap_one_hole_stably_with_nothing_added_in_hse06": "6 of 6", "level_of_that_hole_above_valence_edge_in_hse06_ev": {"mean": 0.72, "standard_deviation": 0.16, "sites": 6}, "cells_found_to_trap_one_electron_stably_with_nothing_added_in_hse06": "0 of 6"}, "run_times": ["a batch of r²SCAN relaxations in our DFT code, 145 runs (104 to 105 atoms): 14 to 1,249 s each on 16 vCPUs (AMD EPYC).", "a batch of r²SCAN single points in our DFT code, 6 runs (105 atoms): 11 to 14 s each on 16 vCPUs (AMD EPYC).", "a batch of HSE06 relaxations in our DFT code, 49 runs (2 to 105 atoms): 22 to 1,517 s each on 16 vCPUs (AMD EPYC).", "a batch of HSE06 single points in our DFT code, 12 runs (104 to 105 atoms): 33 to 972 s each on 16 vCPUs (AMD EPYC).", "a further r²SCAN relaxation in our DFT code, 3 runs (104 atoms): 29 to 196 s each on 16 vCPUs (AMD EPYC, Intel Xeon).", "a further HSE06 relaxation in our DFT code: 192 s on 16 vCPUs (AMD EPYC).", "a further r²SCAN relaxation in our DFT code, 10 runs (104 atoms): 204 to 342 s each on 4 vCPUs (Intel Xeon).", "a further HSE06 relaxation in our DFT code, 2 runs (104 atoms): 579 to 1,196 s each on 8 vCPUs (Intel Xeon).", "a further HSE06 single point in our DFT code, 2 runs (104 atoms): 496 to 598 s each on 16 vCPUs (Intel Xeon)."]}